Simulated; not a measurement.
{"formula": "Rb(O2)F2", "space_group": "P-1", "property": "refractive index and optical absorption", "method": {"name": "r²SCAN+rVV10 by independent particles, moved to HSE06's gap, without excitons, local fields, phonons or spin–orbit coupling", "program": "dft", "known_error": "We have no test on magnets, and in our tests on 54 other crystals with direct gaps over 1.2 eV, it missed the refractive index measured below the gap by 3% on average."}, "notes": ["In a magnet one shift for all transitions is crude, and those within an ion's own shell, which colour many such crystals, are missing. Local fields would lower the index and the absorption most for light polarised perpendicular to its layers. In our tests on four layered semiconductors, that index less the one within the layers was 0.2 to 0.6 too high, so a large birefringence may be half the real one, and a small one many times too small or of the wrong sign.", "Local fields, which are strong in an O–O pair, would lower the index most along its bond, and can halve the birefringence.", "The onsets share the error of HSE06's gap. We have no test on such magnets, and in our tests on 44 magnetic insulators of 3d metals HSE06 missed the measured gap by 0.7 eV on average.", "The remaining notes are on the crystal's structure and ground state.", "Where the moments lie on non-metals, the gap in r²SCAN+rVV10 can be far narrower than a hybrid functional's.", "r²SCAN+rVV10 can choose the wrong magnetic order, or give one to a crystal that really has none."], "caution": "The crystal's structure or ground state is in some doubt; see the notes after the results.", "values": {"refractive_index_at_long_wavelengths": 1.89, "electronic_permittivity": 3.92, "refractive_index_at_589_nm": 2.52, "refractive_index_at_589_nm_by_polarisation": {"at 42° from a": 1.39, "at 40° from b": 1.72, "at 37° from c": 4.44}, "birefringence_at_long_wavelengths": 1.338, "birefringence_at_589_nm": 3.05, "abbe_number": null, "onset_of_direct_absorption_at_1_per_μm_eV": 2.36, "onset_above_band_gap_eV": 0.04, "onset_of_direct_absorption_at_10_per_μm_eV": 2.36, "direct_absorption_at_589_nm_per_μm": 0, "efficiency_of_an_ideal_solar_cell_0.5_μm_thick_by_direct_absorption_percent": 13.4}, "structure": {"cell": {"a": 3.919, "b": 4.027, "c": 6.145, "alpha": 79.29, "beta": 76.53, "gamma": 65.81}, "sites": [["Rb", "1a", 0, 0, 0], ["O", "2i", 0.4968, 0.6437, 0.5049], ["F", "2i", 0.2694, 0.3163, 0.2393]], "relaxed_in": "r²SCAN+rVV10", "starting_structure": "a calculated one from the Alexandria database"}, "ground_state": {"method": "r²SCAN+rVV10", "program": "dft", "energy_above_hull_meV_per_atom": 65, "magnetic_order": "antiferromagnetic", "kind_of_order_is_decided_in_this_method": false}, "notes_on_the_results": {"notes": ["Every transition is moved up by 0.75 eV, which makes the least direct gap 2.36 eV, as in HSE06. The band gap in HSE06 is 2.32 eV, and without phonons nothing is absorbed between the two.", "The transition across r²SCAN+rVV10's least direct gap is weak: its Kane energy 2|p|²/m is 0.55 eV, as a mean over polarisations. No transition at that point up to 3.0 eV higher has a mean Kane energy of 1 eV. But absorption is strong just above that gap, so the transition across the least direct gap doesn't describe the edge.", "Some polarisation reaches 1 per μm at 2.36 eV, and at 2.82 eV all of them do, a spread of 0.46 eV. The first polarisation lies at 36° from c and the last at 40° from a, 89° apart. In between, the strongest absorption falls back to 0.00 per μm, at 2.58 eV.", "Up to 9 eV, the mean ε₂, smoothed by 0.1 eV, has peaks of 18 at 2.4 eV and 8.1 at 3.5 eV.", "The mean index doesn't rise from 656 nm to 486, where it is 2.26 and 1.15, so it has no Abbe number.", "The mean indices, the absorption, its onsets and the efficiency are from n and k averaged over the three principal polarisations, whose permittivities are the eigenvalues of the complex tensor. The electronic permittivity is the mean of those eigenvalues in the static limit, and so needn't be the mean index squared.", "Sunlight (AM1.5G) offers 8.6 mA/cm² above the band gap of 2.32 eV, of which a film 500 nm thick on a mirror, with no reflection at its front, absorbs 7.2. With only the radiative loss of a perfect absorber with that gap, a film's efficiency would be 13.4%.", "At photon energies where a polarisation has a negative ε₁ and an ε₂ under 0.05, it reflects light and hardly absorbs it, so its k counts as zero in the absorption, the onsets and the efficiency. That holds for a uniform film, and for these smeared lines, which have no far tails. Lines with tails could absorb much of that light, and so could a film of very fine grains, unless all three ε₁ are negative. Counting that k would raise the efficiency from 13.4 to 14.8%. Part of the solar current comes from photon energies at which a polarisation has a negative ε₁, and a flat face would reflect over 90% of its light. Leaving those k out would lower the efficiency from 13.4 to 11.4%.", "The remaining notes are on the crystal's structure and ground state.", "The crystal's relaxation began in space group C2/m with 5 atoms in the primitive cell, and didn't keep that symmetry.", "Started from a learned potential's guess instead, DFT relaxes the crystal into another form, with space group C2/m and 14.60 Å³ per atom, which is 14 meV per atom lower, and which the energy above the hull doesn't count.", "The magnetic order is undecided, since the lowest states are too close to rank with confidence.", "The pattern of the opposed spins is in doubt, since the order that was lowest in rougher runs seems to lack a change of structure by which the ground state gained. The gap depends on the order: in r²SCAN+rVV10 and on the same k-points, another state, with a net moment of 1.0 μB per formula unit, has a gap that is 0.14 eV narrower."]}, "run_times": {"this_property": ["HSE06 single point with band energies (10 atoms, 45 k-points, bands at 10 k-points, spin-polarised): 15 s on 16 vCPUs (AMD EPYC).", "r²SCAN+rVV10 single point with independent-particle optics (10 atoms, 240 k-points, 120-point k-mesh for the optics, 70 bands, k·p interpolation between the k-points, spin-polarised): 34 s on 16 vCPUs (Intel Xeon).", "r²SCAN+rVV10 single point with independent-particle optics (10 atoms, 240 k-points, 1 k-point for the optics, 16 empty bands, spin-polarised): 26 s on 16 vCPUs (Intel Xeon).", "Together these used 20 vCPU-minutes."]}}